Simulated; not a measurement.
{"formula": "YB3O6", "space_group": "Pca2_1", "property": "Bader charges", "method": {"name": "r²SCAN, with Bader's analysis of the density", "program": "our DFT code", "known_error": "In our tests on over 100 crystals, our DFT code's and VASP's mean charges of an element differed by 0.01 e in the median, and by about 0.3 e at most, in perchlorates, where our DFT code's match a calculation with all the electrons."}, "notes": ["Sites are numbered by element in the order of the structure's list, and are given only where an element's atoms differ by 0.05 e or more.", "A Bader charge is not an oxidation state: in a salt it's usually smaller, and in an alloy it also counts how the atoms share the space.", "Our own script averages the atoms' charges, and gives any maximum of the density on a bond between two like atoms of a non-metal or metalloid to those atoms.", "The remaining notes are on the crystal's structure and ground state.", "The gap in r²SCAN is typically 20 to 30% too narrow, by our tests."], "structure": {"cell": {"a": 18.208, "b": 4.387, "c": 4.231}, "sites": [["Y", "4a", 0.1646, 0.1899, 0], ["B", "4a", 0.0014, 0.8239, 0.0903], ["B", "4a", 0.074, 0.6722, 0.5634], ["B", "4a", 0.2126, 0.6505, 0.5191], ["O", "4a", 0.0152, 0.8651, 0.7316], ["O", "4a", 0.0629, 0.3557, 0.651], ["O", "4a", 0.069, 0.7278, 0.2263], ["O", "4a", 0.1458, 0.771, 0.6703], ["O", "4a", 0.2093, 0.3216, 0.5137], ["O", "4a", 0.2224, 0.7623, 0.1973]], "relaxed_in": "r²SCAN", "starting_structure": "a calculated one from the Alexandria database"}, "values": {"mean_charges_e": {"Y": 2.33, "B": 2.44, "O": -1.61}, "charges_of_unlike_sites_e": {"O1": -1.63, "O2": -1.63, "O3": -1.64, "O4": -1.61, "O5": -1.52, "O6": -1.6}, "mean_basin_volumes_Å3": {"Y": 12.9, "B": 1.1, "O": 11.4}}, "ground_state": {"method": "r²SCAN", "program": "our DFT code", "energy_above_hull_meV_per_atom": 18, "magnetic_order": "none"}, "notes_on_the_results": {"notes": ["The remaining notes are on the crystal's structure and ground state.", "The crystal lies 18 meV per atom above another structure of this formula, one built by analogy in space group Pbcn."]}, "run_times": {"this_property": ["Our DFT code, r²SCAN single point with Bader charges (40 atoms, 140 k-points): 32 s on 16 vCPUs (AMD EPYC)."]}}